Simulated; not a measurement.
{"formula": "LaMgGa3", "space_group": "Cmcm", "property": "electric field gradients and quadrupole couplings", "method": {"name": "r²SCAN", "program": "dft", "known_error": "In our tests on 74 crystals, 83 quadrupole couplings of various elements lay typically 10% from the measured ones, and within 25% four times in five, though small ones can be far off."}, "notes": ["The gradients are for atoms at rest. Vzz is the tensor's principal value of largest size. A coupling is the size of eQVzz/h, for the isotope's tabulated quadrupole moment Q (Stone, IAEA, INDC(NDS)-0833, 2021). A site's number counts its element's sites in the structure's order."], "caution": "Some of these results are doubtful; see the notes after them.", "structure": {"cell": {"a": 4.364, "b": 24.325, "c": 4.245}, "sites": [["La", "4c", 0, 0.0783, 0.25], ["Mg", "4c", 0, 0.7946, 0.25], ["Ga", "4c", 0, 0.3722, 0.25], ["Ga", "4c", 0, 0.4747, 0.25], ["Ga", "4c", 0, 0.6831, 0.25]], "relaxed_in": "r²SCAN", "starting_structure": "a calculated one from the Alexandria database"}, "values": {"sites": {"La": {"Vzz_1e21_V_per_m2": -3.3, "asymmetry": 0.16, "isotope": "139La", "quadrupole_coupling_size_MHz": 16.4, "highest_NQR_line_MHz": 3.52}, "Mg": {"Vzz_1e21_V_per_m2": -1.57, "asymmetry": 0.3, "isotope": "25Mg", "quadrupole_coupling_size_MHz": 7.55, "highest_NQR_line_MHz": 2.23}, "Ga1": {"Vzz_1e21_V_per_m2": -2.25, "asymmetry": 0.66, "Vzz_axis": "along c", "isotope": "69Ga", "quadrupole_coupling_size_MHz": 9.32, "highest_NQR_line_MHz": 4.98}, "Ga2": {"Vzz_1e21_V_per_m2": 0.87, "asymmetry": 0.74, "Vzz_axis": "along b (towards a neighbouring Ga)", "isotope": "69Ga", "quadrupole_coupling_size_MHz": 3.61, "highest_NQR_line_MHz": 1.96}, "Ga3": {"Vzz_1e21_V_per_m2": 6.07, "asymmetry": 0.9, "Vzz_axis": "along a", "isotope": "69Ga", "quadrupole_coupling_size_MHz": 25.1, "highest_NQR_line_MHz": 14.2}}}, "ground_state": {"method": "r²SCAN", "program": "dft", "energy_above_hull_meV_per_atom": 13, "magnetic_order": "none"}, "notes_on_the_results": {"notes": ["By Löwdin's projections, Ga1's p orbital along the axis of Vzz holds 0.79 electrons, and the two across it 0.88 each on average; Ga2's p orbital along the axis of Vzz holds 0.74 electrons, and the two across it 0.80 each on average; Ga3's p orbital along the axis of Vzz holds 0.91 electrons, and the two across it 0.94 each on average. These counts move charge from anions to cations, so they compare only between sites with like neighbours, and to about 0.03 electron. In our tests an imbalance of under 0.2 electron followed the gradient poorly.", "At La and Mg, a coarser mesh of k-points may change the gradient by up to a quarter, or by 0.04 × 10²¹ V/m² where it is small.", "Where the asymmetry is near 1, Vzz's sign and axis say little.", "The remaining notes are on the crystal's structure and ground state.", "Another structure of this formula, one from Alexandria in space group I-4m2, lies 7 meV per atom below the crystal."]}, "run_times": {"this_property": ["r²SCAN single point with electric field gradients, 2 runs (10 atoms): 19 s (810 k-points) and 34 s (1,760 k-points) on 16 vCPUs (AMD EPYC).", "r²SCAN single point (10 atoms, 384 k-points): 45 s on 4 vCPUs (AMD EPYC).", "Together these used 17 vCPU-minutes."]}}